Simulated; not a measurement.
{"formula": "AgAl4Te7", "space_group": "Pmn2_1", "property": "Bader charges", "method": {"name": "r²SCAN+rVV10, with Bader's analysis of the density", "program": "our DFT code", "known_error": "In our tests on over 100 crystals, our DFT code's and VASP's mean charges of an element differed by 0.01 e in the median, and by about 0.3 e at most, in perchlorates, where our DFT code's match a calculation with all the electrons."}, "notes": ["Sites are numbered by element in the order of the structure's list, and are given only where an element's atoms differ by 0.05 e or more.", "A Bader charge is not an oxidation state: in a salt it's usually smaller, and in an alloy it also counts how the atoms share the space.", "Our own script averages the atoms' charges, and gives any maximum of the density on a bond between two like atoms of a non-metal or metalloid to those atoms.", "Electrons between the atoms, as in an electride, count as an atom's unless the density has a maximum there.", "The values leave out spin–orbit coupling."], "caution": "The crystal's structure or ground state is in some doubt; see the notes after the results.", "structure": {"cell": {"a": 16.044, "b": 7.443, "c": 7.036}, "sites": [["Ag", "2a", 0, 0.1697, 0], ["Al", "4b", 0.1281, 0.673, 0.0761], ["Al", "4b", 0.2402, 0.8281, 0.5613], ["Te", "2a", 0, 0.8181, 0.9075], ["Te", "4b", 0.108, 0.6547, 0.4431], ["Te", "4b", 0.1392, 0.357, 0.9113], ["Te", "4b", 0.2358, 0.1645, 0.4385]], "relaxed_in": "r²SCAN+rVV10", "starting_structure": "a calculated one from the Alexandria database"}, "values": {"mean_charges_e": {"Ag": 0.15, "Al": 1.97, "Te": -1.15}, "charges_of_unlike_sites_e": {"Te1": -1.12, "Te2": -1.04, "Te3": -1.08, "Te4": -1.33}, "mean_basin_volumes_Å3": {"Ag": 29.9, "Al": 8.7, "Te": 47.8}}, "ground_state": {"method": "r²SCAN+rVV10", "program": "our DFT code", "energy_above_hull_meV_per_atom": 109, "magnetic_order": "ferromagnetic", "kind_of_order_is_decided_in_this_method": false}, "notes_on_the_results": {"notes": ["The basins leave out 5% of the cell, where the density is under 0.001 electrons per bohr³.", "The remaining notes are on the crystal's structure and ground state.", "The magnetic order is undecided, since the lowest states are too close to rank with confidence. DFT often gives a metal weak moments that the real one lacks, so this one's may not be real.", "The ground state's bands, in r²SCAN+rVV10, touch or overlap only slightly, and that functional can close a real gap."]}, "run_times": {"this_property": ["Our DFT code, r²SCAN+rVV10 single point with Bader charges (24 atoms, 120 k-points, spin-polarised): 12 min on 16 vCPUs (Intel Xeon)."]}}